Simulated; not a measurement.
{"formula": "Ce3Cu3Sb4", "space_group": "I-43d", "property": "relaxed structure and formation energy", "method": {"name": "r²SCAN", "program": "dft", "known_error": "On compounds other than oxides and halides in our tests, it missed measured formation enthalpies by 0.06 eV per atom and volumes by 1.6% on average."}, "notes": ["A learned potential took the relaxation's first steps, and DFT finished it. No distortion of lower symmetry was looked for, except any that an order of spins or orbitals brings, so the crystal may be unstable against one.", "The hull is built from a list of measured and predicted phases of these elements, in the same method. Most of those were relaxed by a learned potential and then loosely by DFT, which in a few left the potential's cell as it was.", "In our tests the cohesive energies of 22 transition metals missed by 0.4 eV per atom on average, and a compound carries its elements' errors in proportion.", "The formation energy is relative to fcc Ce, fcc Cu and rhombohedral Sb.", "Our list of phases has no other structure of this formula, so none was compared.", "r²SCAN leaves the 4f electron of trivalent Ce at the Fermi level, which can make an insulator a metal. A partly filled 4f shell has several states in r²SCAN, and a calculation can end in one that is up to 0.1 eV per atom above the lowest.", "In our tests on intermetallic compounds and pnictides of trivalent Ce, HSE06 narrowed the gap in over a third, and widened it in most others. So the gap in r²SCAN can be too wide as well as too narrow.", "The calculation leaves out spin–orbit coupling, which may narrow its gap.", "r²SCAN can choose the wrong magnetic order, or give one to a crystal that really has none.", "The moment on Ce is the spin alone, without the orbital moment, which opposes the spin and is usually larger."], "caution": "Some of these results are doubtful; see the notes after them.", "structure": {"cell": {"a": 9.808}, "sites": [["Ce", "12a", 0.375, 0, 0.25], ["Cu", "12b", 0.875, 0, 0.25], ["Sb", "16c", 0.078, 0.078, 0.078]], "relaxed_in": "r²SCAN", "before_relaxation": {"source": "a calculated one from the Materials Project", "space_group": "I-43d", "cell": {"a": 9.727}, "sites": [["Ce", "12a", 0.375, 0, 0.25], ["Cu", "12b", 0.875, 0, 0.25], ["Sb", "16c", 0.0803, 0.0803, 0.0803]]}}, "values": {"formation_energy_eV_per_atom": -0.88, "energy_above_hull_meV_per_atom": 0, "cohesive_energy_eV_per_atom": 4.26, "band_gap_eV": 0.32, "gap_is_direct": false, "least_direct_gap_eV": 0.36, "density_g_per_cm3": 7.73, "volume_Å3_per_atom": 23.58, "magnetic_order": "antiferromagnetic", "kind_of_order_is_decided_in_this_method": false, "net_moment_μB_per_formula_unit": 0.0, "dimensions_of_bonding": 3, "is_polar": false, "nearest_neighbours_Å": {"Cu–Sb": 2.72, "Ce–Cu": 3.0}, "neighbours": {"Ce": "4 Cu at 3.00 Å and 8 Sb (4 at 3.34 and 4 at 3.45 Å)", "Cu": "4 Sb at 2.72 Å and 4 Ce at 3.00 Å", "Sb": "3 Cu at 2.72 Å and 6 Ce (3 at 3.34 and 3 at 3.45 Å)"}, "shortest_distances_of_other_pairs_Å": {"Sb–Sb": 3.7}, "lowest_mixture_of_other_formulas": [{"formula": "CeSb", "space_group": "Fm-3m", "share_of_atoms": 0.4, "formation_energy_eV_per_atom": -1.414, "structure_is_from": "the Materials Project"}, {"formula": "Ce4Cu3Sb8", "space_group": "I-42m", "share_of_atoms": 0.375, "formation_energy_eV_per_atom": -0.82, "structure_is_by_analogy": true}, {"formula": "Cu", "share_of_atoms": 0.225}], "energy_above_that_mixture_meV_per_atom": -7}, "notes_on_the_results": {"notes": ["The relaxed crystal is itself among the listed phases, one from the Materials Project, and the Materials Project or the COD lists a sample in its space group.", "The magnetic order is undecided, since the lowest states are too close to rank with confidence.", "The magnetic order is in doubt, since the runs that ranked the orders may have filled the orbitals differently.", "The band gap is indirect, from a point near k = (0.32, 0.32, 0.16) to Γ. The least direct gap lies at Γ. Here k is in the reciprocal axes of the conventional cell.", "A further run with spin–orbit coupling isn't counted, since we couldn't show that it has the same state of the electrons.", "The electrons can settle in several states here, whose bands differ. The runs for the bands were checked against the state that gives the energy, by their energy and their gap on its k-mesh.", "A further start on the same structure and k-points, with the DFT code's light search for a lower state, ended at the same energy. That search tries few states, and is no full test of this one's stability, so there may be a lower one, with other bands."]}, "run_times": {"relaxation_and_ground_state": ["r²SCAN single point, 7 runs: from 81 s (20 atoms, 5×5×5 k-mesh, light settings) to 77 min (20 atoms, 90 k-points, spin-polarised) on 4 vCPUs, summing to 2.2 h.", "r²SCAN single point, 6 runs (spin-polarised): from 61 s (20 atoms, 128 k-points, light settings) to 16 min (20 atoms, 5×5×5 k-mesh, light settings) on 16 vCPUs (AMD EPYC), summing to 43 min.", "r²SCAN single point, 3 runs (spin-polarised, light settings): from 23 s (20 atoms, 5×5×5 k-mesh) to 25 min (40 atoms, 64 k-points) on one H100 GPU, summing to 26 min.", "r²SCAN relaxation (20 atoms, 5×5×5 k-mesh, spin-polarised, 4 steps): 3.8 min on 16 vCPUs (AMD EPYC).", "r²SCAN relaxation, 2 runs (20 atoms, spin-polarised): 18 s (6×6×6 k-mesh, 2 steps) and 6.8 min (4×4×4 k-mesh, 5 steps) on one H100 GPU.", "r²SCAN relaxation (20 atoms, 4×4×4 k-mesh, spin-polarised, 4 steps): 18 min on 4 vCPUs (Intel Xeon 6975P-C).", "r²SCAN relaxation, with its SCF unconverged (20 atoms, 4×4×4 k-mesh, spin-polarised, 2 steps): 22 min on 16 vCPUs (Intel Xeon).", "r²SCAN single point, with its SCF unconverged (20 atoms, 5×5×5 k-mesh, spin-polarised): 37 min on 4 vCPUs (Intel Xeon 6975P-C).", "r²SCAN single point with band energies, 6 runs (20 atoms, 5×5×5 k-mesh, spin-polarised): from 14 min (bands at 51 k-points) to 27 min (bands at 18 k-points) on 16 vCPUs, summing to 2.1 h.", "r²SCAN single point with band energies (20 atoms, 3×3×3 k-mesh, bands at 17 k-points, spin-polarised): 5.7 min on 4 vCPUs (Intel Xeon 6975P-C).", "r²SCAN+SOC single point with band energies, with its SCF unconverged (20 atoms, 3×3×3 k-mesh, bands at 17 k-points): 9.5 min on one H100 GPU.", "r²SCAN+SOC single point with band energies (20 atoms, 3×3×3 k-mesh, bands at 17 k-points): 2.4 h on 32 vCPUs (Intel Xeon).", "r²SCAN single point with a light search for a lower state (20 atoms, 5×5×5 k-mesh, spin-polarised): 33 min on 32 vCPUs (Intel Xeon).", "Together these used 159 vCPU-hours and 42 min of an H100."]}}